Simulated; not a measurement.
{"film": "amorphous Si₂N₂O", "guest": "W", "method": "Plane-wave PAW DFT in our DFT code, at Γ, in fixed periodic cells with one added atom of the guest. Many starts were proposed by a learned potential, and r²SCAN found every structure here, with a cutoff of 330 eV, coarse grids and a held total spin. Energies are single points at those structures, with a free spin and the program's search for lower electronic states, in r²SCAN, r²SCAN+rVV10 and PBEsol at 570 eV, and in HSE06 and DD-PBE0 at 510 eV. (The cutoffs are smooth, and the program's warnings quote their upper ends, 10% higher.) Another method may prefer another site, spin or path than r²SCAN's. DD-PBE0 is PBE0 with 1/ε∞ of exact exchange, here 0.3. A full shell with a wide gap was tested for a magnetic state only in r²SCAN. There is no spin–orbit coupling, and no thermal or zero-point term. A cell's highest filled and lowest empty Kohn–Sham levels are given where they lie at the guest, shifted for its images, which can put them outside the gap.", "cells": "The film is modelled by 6 periodic cells, with no surface, which were chosen from 32 for a low energy, a wide gap and few dangling bonds. First the learned potential PET-MAD-S 1.6 quenched 1 from the melt at a median rate of about 60 K/ps, with springs to keep hot anions from pairing; learned NEP potentials quenched 5 from the melt at a median rate of about 4 K/ps and a chosen density, with springs against gas molecules, and the learned PET-MAD-S 1.6 annealed those. r²SCAN, in an earlier build of our DFT code, then aged each by keeping whichever of over 100 local disturbances lowered it, and r²SCAN+rVV10 relaxed it to zero stress. This record uses 3 of them.", "check_against_measurements": "We found no measured energy of solution or charge level to check these against. Ten ions' bonds in silica, two silicate glasses and As₂Se₃ were a mean of 3.7% from those in X-ray absorption, and mostly too long, which missed our mark of 3%. The measured ions have compensating charges nearby, which these lack, and six are in a glass of another composition.", "known_errors": "Cells scatter by a median 0.14 eV, and in 10 trials another seed's first search moved the stablest energy by a mean of 0.15 eV (each about 6% of a typical one), and at worst by 0.65 eV. In cells four times as large, 9 energies at charge +1 moved by a mean of 0.02 eV (about 1%), 16 at +2 by 0.10 eV (2%), and 10 at higher charges by 0.25 eV (5%), and at worst by 0.53 eV. About a tenth of charged sites have a potential that is centred away from the guest, and can be further off. VASP's r²SCAN, at the same structures, differed from 21 energies of solution by a mean of 0.04 eV (1.5%). A search twice as hard found a site over 0.1 eV lower for 16 of 81 charges, and ended that much higher for 3. Real films have rarer and deeper sites, and other defects, than a few small cells do, and their density may differ.", "film_alone": {"atoms_in_a_cell": {"N": 44, "O": 22, "Si": 44}, "density_g_per_cm3": 2.84, "r²SCAN_permittivity_at_Γ_as_a_median_of_three_cells": {"static": 6.3, "optical": 3.3}, "gap_at_Γ_eV": {"r²SCAN": 3.74, "r²SCAN+rVV10": 3.68, "PBEsol": 3.19, "HSE06": 4.68, "DD-PBE0": 5.89}, "flaws_summed_over_these_cells": {"O with 3 bonds": 1, "Si with 5 bonds": 1, "N with 4 bonds": 1, "N with 2 bonds": 1}}, "definitions": "An energy of solution is that of moving one atom from its own crystal (bcc W, relaxed in each semilocal method on a dense mesh), or from the vacuum, to the lowest site found in a cell. Any electrons go to or from the middle of that method's gap. A real contact sets another Fermi level, and each eV higher adds the charge × 1 eV, so a negative energy needn't mean that the metal dissolves. A charge is the whole cell's, and needn't be the guest's oxidation state. Its images are corrected by Kumagai and Oba's scheme. Charges from 0 to +3 were tried. A learned potential relaxed over 100 starts in a cell, in its voids and its bonds, and at each charge r²SCAN relaxed the lowest few and some others. In cell 1 r²SCAN also started from low sites found there for Sr. The guest replaces no atom, so a slow reaction with the film could end lower. A charge has values only if r²SCAN leaves no loose electron, hole or spin in the film in at least half of the cells, though the film's own bonds may take up or give a pair of electrons. A level under 0 or over the gap lies in a band. Two of the film's atoms count as bonded up to 0.33 Å over their covalent radii's sum, unless both are Si, Ge, B or P and they share two or more N, O or C neighbours. A bond is listed as broken or made only if their distance also changes by over 0.5 Å, and a metal's contacts with metals, Si or Ge aren't listed.", "stablest_charge_at_mid-gap": {"r²SCAN": "0", "r²SCAN+rVV10": "0", "PBEsol": "0", "HSE06": "0", "DD-PBE0": "0"}, "its_mean_energy_of_solution_eV": {"from_its_crystal": {"r²SCAN": 3.58, "r²SCAN+rVV10": 3.51, "PBEsol": 3.75}, "from_the_free_atom": {"r²SCAN": -4.35, "r²SCAN+rVV10": -4.84, "PBEsol": -5.39, "HSE06": -4.01, "DD-PBE0": -3.97}}, "references'_moments_μB": {"the_free_atom": 6.0}, "mean_charge_levels_over_the_valence_edge_eV": {"r²SCAN": {"+3/+2": -0.31, "+2/+1": 0.67, "+1/0": 1.57}, "r²SCAN+rVV10": {"+3/+2": -0.29, "+2/+1": 0.67, "+1/0": 1.58}, "PBEsol": {"+3/+2": -0.23, "+2/+1": 0.66, "+1/0": 1.23}, "HSE06": {"+3/+2": 0.29, "+2/+1": 1.23, "+1/0": 2.2}, "DD-PBE0": {"+3/+2": 0.88, "+2/+1": 1.83, "+1/0": 2.85}}, "methods_agree_on": {"the_stablest_charge": true, "the_sign_from_its_crystal": true, "the_sign_from_the_free_atom": true}, "by_charge": {"0": {"mean_from_its_crystal_eV": {"r²SCAN": 3.58, "r²SCAN+rVV10": 3.51, "PBEsol": 3.75}, "mean_from_the_free_atom_eV": {"r²SCAN": -4.35, "r²SCAN+rVV10": -4.84, "PBEsol": -5.39, "HSE06": -4.01, "DD-PBE0": -3.97}, "r²SCAN_lowest_sites": {"cell 1": {"from_its_crystal_eV": 4.06, "film's_bonds_changed": {"broken": {"Si–N": 2}}, "neighbours_Å": "N 1.97, N 2.10, Si 2.37, O 2.56, Si 2.62, N 2.73", "guest's_Bader_charge_e": 0.94, "cell's_moment_μB": 2.0, "guest's_Hirshfeld_moment_μB": 1.59, "highest_filled_level": {"over_the_film's_valence_edge_eV": 1.04, "share_on_the_guest": 0.6}, "lowest_empty_level": {"over_the_film's_valence_edge_eV": 2.48, "share_on_the_guest": 0.54}, "atoms_within_3.6_Å_of_the_guest_xyz": "N 1.61 1.13 0.09; N -1.97 0.06 0.72; Si -1.19 1.47 -1.44; O -0.15 0.34 2.54; Si 1.46 -0.17 -2.18; N 1.32 -1.80 1.56; Si -1.68 -0.34 2.36; N 0.04 2.65 -1.52; Si 1.19 -0.58 2.83; Si 1.36 2.84 -0.42; Si 2.97 0.64 1.02; O -1.66 0.58 -2.75; N -1.34 -2.00 2.41; O 2.17 -1.66 -2.04; Si -3.15 1.27 0.52; Si 0.04 -2.95 1.97; N -2.57 2.35 -0.74"}, "cell 2": {"from_its_crystal_eV": 3.81, "film's_bonds_changed": {"broken": {"Si–N": 4}, "made": {"Si–O": 1, "Si–Si": 1}}, "neighbours_Å": "N 2.00, N 2.03, N 2.04, N 2.26, Si 2.50", "cell's_moment_μB": 2.0, "guest's_Hirshfeld_moment_μB": 1.43, "highest_filled_level": {"over_the_film's_valence_edge_eV": 2.14, "share_on_the_guest": 0.53}, "lowest_empty_level": {"over_the_film's_valence_edge_eV": 3.16, "share_on_the_guest": 0.5}, "atoms_within_3.6_Å_of_the_guest_xyz": "N -1.51 0.40 1.24; N -1.36 0.06 -1.51; N 0.98 -1.70 0.55; N 1.21 0.01 -1.91; Si 0.10 2.48 -0.29; Si -0.18 -0.49 -2.62; Si -2.59 -0.95 1.34; N 2.95 1.10 -0.12; Si 0.67 -3.12 -0.36; N -1.70 2.77 -0.16; Si -2.37 1.95 1.14; Si 2.75 0.56 -1.72; Si 1.94 -1.84 1.92; N -0.97 -3.13 -0.98; Si -2.99 -0.42 -1.62"}, "cell 3": {"from_its_crystal_eV": 2.87, "film's_bonds_changed": {"broken": {"Si–N": 4, "Si–O": 1}, "made": {"Si–N": 2, "Si–O": 1, "Si–Si": 1}}, "neighbours_Å": "N 1.94, N 1.96, N 2.02, Si 2.41, N 2.91", "cell's_moment_μB": 2.0, "guest's_Hirshfeld_moment_μB": 1.48, "highest_filled_level": {"over_the_film's_valence_edge_eV": 1.12, "share_on_the_guest": 0.56}, "lowest_empty_level": {"over_the_film's_valence_edge_eV": 2.73, "share_on_the_guest": 0.45}, "atoms_within_3.6_Å_of_the_guest_xyz": "N 0.76 1.52 0.95; N -1.61 0.61 -0.92; N 0.96 -1.78 -0.11; Si 0.34 -0.24 -2.37; N 2.91 0.15 0.05; Si -2.70 1.17 0.20; Si -1.11 1.45 -2.33; Si 2.56 -1.58 0.44; Si 2.42 1.33 1.30; N -0.45 -1.82 -2.48; Si 0.48 -2.79 -1.38; Si -0.24 2.78 1.49; N -3.05 -0.09 1.31; N -1.91 2.52 1.07; O -0.17 2.74 -1.96; N 1.98 0.05 -2.79; Si 3.03 0.79 -1.66; N -1.04 0.31 3.42"}}}, "+1": {"mean_from_its_crystal_eV": {"r²SCAN": 3.88, "r²SCAN+rVV10": 3.77, "PBEsol": 4.11}, "mean_from_the_free_atom_eV": {"r²SCAN": -4.05, "r²SCAN+rVV10": -4.58, "PBEsol": -5.03, "HSE06": -3.87, "DD-PBE0": -3.88}, "r²SCAN_lowest_sites": {"cell 1": {"from_its_crystal_eV": 4.93, "charge_correction_in_that_eV": 0.28, "film's_bonds_changed": {"broken": {"Si–O": 1}}, "neighbours_Å": "O 1.96, O 2.22, N 2.33, Si 2.37, N 2.40", "guest's_Bader_charge_e": 1.22, "cell's_moment_μB": 3.0, "guest's_Hirshfeld_moment_μB": 2.36, "highest_filled_level": {"over_the_film's_valence_edge_eV": 0.8, "share_on_the_guest": 0.64}, "lowest_empty_level": {"over_the_film's_valence_edge_eV": 2.96, "share_on_the_guest": 0.54}, "atoms_within_3.6_Å_of_the_guest_xyz": "O 1.31 0.46 1.37; O 0.99 1.78 -0.88; N -1.92 -0.87 0.99; Si -1.99 0.90 0.93; N -1.54 -0.74 -1.69; Si -2.26 -1.77 -0.51; Si -2.11 0.84 -1.98; Si 0.92 1.54 2.50; N -2.73 1.45 -0.55; N -1.02 -3.00 -0.40; Si 1.85 2.68 0.28; Si 0.06 2.69 -1.95; O 1.70 -2.58 -1.26; N -0.92 1.66 -2.89; O -0.46 1.11 3.25"}, "cell 2": {"from_its_crystal_eV": 3.37, "charge_correction_in_that_eV": 0.29, "film's_bonds_changed": {"broken": {"Si–N": 1, "Si–O": 2}, "made": {"Si–Si": 1}}, "neighbours_Å": "O 1.93, O 1.95, N 2.05, N 2.70", "cell's_moment_μB": 3.0, "guest's_Hirshfeld_moment_μB": 2.45, "highest_filled_level": {"over_the_film's_valence_edge_eV": 1.42, "share_on_the_guest": 0.61}, "lowest_empty_level": {"over_the_film's_valence_edge_eV": 2.31, "share_on_the_guest": 0.64}, "atoms_within_3.6_Å_of_the_guest_xyz": "O -0.03 -1.05 1.61; O 0.04 0.19 -1.94; N 2.00 -0.45 -0.18; N -2.55 0.54 -0.72; Si 0.67 -0.90 -2.95; N -1.03 2.99 0.05; Si 2.76 0.22 -1.55; O 0.74 -2.34 -2.15; Si -2.54 2.24 -0.40; Si 3.09 -1.13 0.97; Si -3.39 -0.35 0.58; Si -0.34 -2.39 2.50; N 2.52 2.00 -1.47; N -2.74 -0.89 2.07"}, "cell 3": {"from_its_crystal_eV": 3.34, "charge_correction_in_that_eV": 0.26, "film's_bonds_changed": {"broken": {"Si–N": 4, "Si–O": 2}, "made": {"Si–N": 2, "Si–O": 2, "Si–Si": 1}}, "neighbours_Å": "N 1.89, N 1.93, N 1.94, N 2.60, Si 2.64", "cell's_moment_μB": 1.0, "guest's_Hirshfeld_moment_μB": 0.79, "highest_filled_level": {"over_the_film's_valence_edge_eV": -0.26, "share_on_the_guest": 0.55}, "lowest_empty_level": {"over_the_film's_valence_edge_eV": 1.15, "share_on_the_guest": 0.56}, "atoms_within_3.6_Å_of_the_guest_xyz": "N 0.73 -1.74 0.05; N -1.68 0.59 -0.73; N 0.53 1.54 1.05; N 2.59 0.16 0.19; Si 0.20 -0.43 -2.60; Si -1.30 1.27 -2.27; Si 2.37 -1.58 0.64; Si 2.19 1.36 1.48; N -0.88 -1.90 -2.18; Si 0.10 -2.82 -1.15; Si -2.84 1.16 0.34; O -0.34 2.56 -1.96; Si -0.45 2.78 1.69; N 1.78 0.30 -2.75; Si 2.83 0.88 -1.53; N -2.10 2.53 1.22; N -3.21 -0.09 1.47"}}}, "+2": {"mean_from_its_crystal_eV": {"r²SCAN": 5.08, "r²SCAN+rVV10": 4.94, "PBEsol": 5.05}, "mean_from_the_free_atom_eV": {"r²SCAN": -2.84, "r²SCAN+rVV10": -3.41, "PBEsol": -4.1, "HSE06": -2.76, "DD-PBE0": -2.77}, "r²SCAN_lowest_sites": {"cell 1": {"from_its_crystal_eV": 5.93, "charge_correction_in_that_eV": 1.1, "film's_bonds_changed": {"broken": {"Si–O": 1}}, "neighbours_Å": "O 1.87, N 2.10, N 2.40, N 2.42, Si 2.48", "guest's_Bader_charge_e": 1.62, "cell's_moment_μB": 2.0, "guest's_Hirshfeld_moment_μB": 1.71, "highest_filled_level": {"over_the_film's_valence_edge_eV": -0.54, "share_on_the_guest": 0.63}, "lowest_empty_level": {"over_the_film's_valence_edge_eV": 1.57, "share_on_the_guest": 0.65}, "atoms_within_3.6_Å_of_the_guest_xyz": "O 1.27 0.91 1.03; N -1.98 -0.26 0.64; N -0.84 -2.16 -0.62; N -1.42 -0.10 -1.96; Si -1.89 1.49 0.62; Si -2.32 -1.15 -0.90; O 0.37 -2.26 1.81; O 1.12 2.50 -1.26; O 1.80 -1.89 -1.53; Si 0.98 2.12 2.13; Si 0.39 -2.55 -2.03; Si -0.85 -3.05 1.03; Si -1.95 1.50 -2.31; N -2.50 2.11 -0.86; O -0.39 1.71 2.89"}, "cell 2": {"from_its_crystal_eV": 4.06, "charge_correction_in_that_eV": 1.13, "film's_bonds_changed": {"broken": {"Si–N": 1, "Si–O": 2}, "made": {"Si–Si": 1}}, "neighbours_Å": "O 1.81, O 1.88, N 1.98, N 2.77", "cell's_moment_μB": 2.0, "guest's_Hirshfeld_moment_μB": 1.69, "highest_filled_level": {"over_the_film's_valence_edge_eV": -0.68, "share_on_the_guest": 0.53}, "lowest_empty_level": {"over_the_film's_valence_edge_eV": 0.88, "share_on_the_guest": 0.6}, "atoms_within_3.6_Å_of_the_guest_xyz": "O -0.15 -0.92 1.56; O -0.01 0.23 -1.86; N 1.94 -0.34 -0.19; N -2.60 0.64 -0.71; Si 0.61 -0.83 -2.98; Si 2.71 0.35 -1.57; O 0.67 -2.24 -2.16; N -1.10 3.08 0.04; Si 3.05 -1.03 0.98; Si -0.44 -2.34 2.52; Si -3.47 -0.24 0.57; Si -2.61 2.35 -0.40; N -2.79 -0.78 2.05; N 2.45 2.10 -1.47; O 2.68 -0.27 2.35"}, "cell 3": {"from_its_crystal_eV": 5.26, "charge_correction_in_that_eV": 1.02, "film's_bonds_changed": {"broken": {"Si–N": 4, "Si–O": 2}, "made": {"Si–N": 2, "Si–O": 2, "Si–Si": 1}}, "neighbours_Å": "N 1.87, N 1.88, N 1.89, N 2.51, Si 2.87", "guest's_Bader_charge_e": 1.96, "cell's_moment_μB": 0, "highest_filled_level": {"over_the_film's_valence_edge_eV": -1.78, "share_on_the_guest": 0.48}, "lowest_empty_level": {"over_the_film's_valence_edge_eV": -0.23, "share_on_the_guest": 0.59}, "atoms_within_3.6_Å_of_the_guest_xyz": "N -1.59 0.54 -0.82; N 0.56 1.48 1.01; N 0.72 -1.75 -0.03; N 2.51 0.12 0.07; Si 0.22 -0.49 -2.82; Si 2.38 -1.64 0.55; Si 2.25 1.32 1.40; Si -1.24 1.24 -2.39; Si -2.81 1.13 0.25; N -0.82 -1.90 -2.30; Si 0.13 -2.85 -1.25; Si -0.44 2.77 1.62; O -0.30 2.53 -2.05; N 1.78 0.25 -2.85; Si 2.84 0.84 -1.64; N -2.06 2.49 1.12; N -3.18 -0.14 1.36"}}}, "+3": {"mean_from_its_crystal_eV": {"r²SCAN": 7.26, "r²SCAN+rVV10": 7.07, "PBEsol": 6.86}, "mean_from_the_free_atom_eV": {"r²SCAN": -0.67, "r²SCAN+rVV10": -1.28, "PBEsol": -2.28, "HSE06": -0.72, "DD-PBE0": -0.7}, "r²SCAN_lowest_sites": {"cell 1": {"from_its_crystal_eV": 8.16, "charge_correction_in_that_eV": 2.35, "film's_bonds_changed": {"broken": {"Si–N": 1, "Si–O": 1}, "made": {"Si–N": 1}}, "neighbours_Å": "O 1.85, N 1.92, N 2.23, N 2.39", "guest's_Bader_charge_e": 1.82, "cell's_moment_μB": 1.0, "guest's_Hirshfeld_moment_μB": 0.87, "highest_filled_level": {"over_the_film's_valence_edge_eV": -1.35, "share_on_the_guest": 0.65}, "lowest_empty_level": {"over_the_film's_valence_edge_eV": 0.24, "share_on_the_guest": 0.55}, "atoms_within_3.6_Å_of_the_guest_xyz": "O 1.28 0.87 1.02; N -1.66 -0.13 0.95; N -1.18 -0.06 -1.89; N -0.77 -2.16 -0.69; Si -1.77 1.56 0.69; O 0.54 -2.24 1.75; Si -2.29 -1.42 -1.38; O 1.28 2.51 -1.22; O 1.97 -1.87 -1.50; Si 1.11 2.12 2.13; Si -1.76 1.54 -2.25; N -2.36 2.14 -0.81; Si -0.70 -3.05 1.03; Si 0.59 -2.54 -2.04; O -0.25 1.76 2.92; Si -2.92 -1.25 1.35"}, "cell 2": {"from_its_crystal_eV": 5.94, "charge_correction_in_that_eV": 2.25, "film's_bonds_changed": {"broken": {"Si–N": 1, "Si–O": 3}, "made": {"Si–Si": 1}}, "neighbours_Å": "O 1.68, O 1.94, N 2.03, N 2.36, O 2.40, N 2.52", "cell's_moment_μB": 1.0, "guest's_Hirshfeld_moment_μB": 0.79, "highest_filled_level": {"over_the_film's_valence_edge_eV": -0.76, "share_on_the_guest": 0.56}, "lowest_empty_level": {"over_the_film's_valence_edge_eV": 0.99, "share_on_the_guest": 0.55}, "atoms_within_3.6_Å_of_the_guest_xyz": "O -0.82 -0.75 1.25; O -0.48 -0.71 -1.74; N 1.49 -1.38 -0.12; N -1.56 1.77 0.07; O 1.40 1.66 1.01; N 1.88 0.90 -1.41; Si 2.29 -0.89 -1.54; Si 2.61 1.82 -0.10; Si -1.48 2.43 1.73; Si 0.05 -1.91 -2.74; N -0.30 1.83 2.82; Si -3.20 1.12 -0.37; N -3.31 -0.53 -0.73; Si 2.49 -2.17 1.05; O 2.05 -1.46 2.43; O -0.66 2.39 -2.50"}, "cell 3": {"from_its_crystal_eV": 7.67, "charge_correction_in_that_eV": 2.13, "film's_bonds_changed": {"broken": {"Si–N": 5}, "made": {"Si–N": 4}}, "neighbours_Å": "N 1.95, N 1.97, N 1.97, O 2.15, Si 2.39", "guest's_Bader_charge_e": 1.64, "cell's_moment_μB": 1.0, "guest's_Hirshfeld_moment_μB": 0.75, "highest_filled_level": {"over_the_film's_valence_edge_eV": -2.11, "share_on_the_guest": 0.57}, "lowest_empty_level": {"over_the_film's_valence_edge_eV": -0.94, "share_on_the_guest": 0.54}, "atoms_within_3.6_Å_of_the_guest_xyz": "N -1.37 0.81 1.14; N 1.90 0.16 -0.47; N -0.48 -1.91 -0.04; O 0.10 2.06 -0.62; Si 0.93 -0.01 2.20; Si -1.24 2.38 0.42; Si 1.99 0.08 -2.23; Si 0.48 -2.82 1.12; N 1.01 -1.74 2.37; Si -1.20 -2.56 -1.48; Si 3.09 0.78 0.63; O 1.75 -1.55 -2.30; N 0.67 0.50 -3.23; Si 1.09 3.17 0.25; N 2.47 2.39 0.93; N -1.36 -1.59 -2.89; O -2.50 2.49 -0.54"}}}}, "doubts": ["Some of these results are doubtful; see the notes after them."], "notes_on_the_results": {"doubts": ["No lower charge than the stablest was tried.", "At charge 0 in cell 3, the guest binds to or undoes a flaw of the cell's own (N with 2 bonds), which may hold some of the charge, and may be rarer in a real film.", "At charge +1 in cell 2, the guest binds to or undoes a flaw of the cell's own (Si with 5 bonds), which may hold some of the charge, and may be rarer in a real film.", "At charge +1 in cell 3, the guest binds to or undoes a flaw of the cell's own (N with 2 bonds), which may hold some of the charge, and may be rarer in a real film.", "At charge +1, the cells' sites rank quite differently in PBEsol than in r²SCAN, so the mean there is probably too high, and its levels unsure.", "At charge +2 in cell 2, the guest binds to or undoes a flaw of the cell's own (Si with 5 bonds), which may hold some of the charge, and may be rarer in a real film.", "At charge +2 in cell 3, the guest binds to or undoes a flaw of the cell's own (N with 2 bonds), which may hold some of the charge, and may be rarer in a real film.", "At charge +2, the cells' sites rank quite differently in PBEsol than in r²SCAN, so the mean there is probably too high, and its levels unsure.", "At charge +3 in cell 2, the guest binds to or undoes a flaw of the cell's own (Si with 5 bonds), which may hold some of the charge, and may be rarer in a real film.", "At charge +3 in cell 3, the guest binds to or undoes a flaw of the cell's own (N with 2 bonds), which may hold some of the charge, and may be rarer in a real film.", "At charge +3, the cells' sites rank quite differently in PBEsol than in r²SCAN, so the mean there is probably too high, and its levels unsure."]}, "run_times": ["the guest's starting places, by geometry alone, 3 runs: 37 to 38 s each on 4 vCPUs (Intel Xeon).", "relaxations with a learned potential, and not DFT, 24 runs (111 atoms): 5 to 27 s each on one shared H100.", "relaxations at each charge, in r²SCAN at the searches' cutoff, in our DFT code, 3 runs (111 atoms): 214 to 230 s each on one H100.", "relaxations at each charge, in r²SCAN at the searches' cutoff, in our DFT code, 5 runs (111 atoms): 439 to 1,409 s each on 4 vCPUs (AMD EPYC 9755, Intel Xeon).", "single points in r²SCAN, then r²SCAN+rVV10, then PBEsol, with the search for lower states, in our DFT code, 15 runs (110 to 111 atoms): 54 to 459 s each on 8 vCPUs (AMD EPYC, AMD EPYC 9755, Intel Xeon 6975P-C).", "single points in HSE06, then DD-PBE0, with the search for lower states, in our DFT code, 3 runs (110 atoms): 12 to 15 s each on one H200.", "relaxations of the film with the guest taken out, in r²SCAN at the searches' cutoff, in our DFT code, 3 runs (110 atoms): 251 to 339 s each on 4 vCPUs (AMD EPYC 9755).", "single points in r²SCAN, with the search for lower states, in our DFT code, 3 runs (110 atoms): 41 to 1,167 s each on 8 vCPUs (AMD EPYC 9755, Intel Xeon 6975P-C).", "single points in HSE06, then DD-PBE0, with the search for lower states, in our DFT code, 12 runs (111 atoms): 27 to 46 s each on one H100.", "the free atom in r²SCAN, in our DFT code (1 atoms): 44 s on 8 vCPUs (AMD EPYC).", "the free atom in r²SCAN+rVV10, in our DFT code (1 atoms): 45 s on 8 vCPUs (AMD EPYC).", "the free atom in PBEsol, in our DFT code (1 atoms): 18 s on 8 vCPUs (AMD EPYC).", "the free atom in HSE06, in our DFT code (1 atoms): 46 s on 8 vCPUs (AMD EPYC).", "the free atom in DD-PBE0, in our DFT code (1 atoms): 104 s on 8 vCPUs (Intel Xeon).", "the guest's own crystal, relaxed in r²SCAN, in our DFT code (1 atoms): 10 s on 8 vCPUs (AMD EPYC).", "the guest's own crystal, relaxed in r²SCAN+rVV10, in our DFT code (1 atoms): 9 s on 8 vCPUs (AMD EPYC).", "the guest's own crystal, relaxed in PBEsol, in our DFT code (1 atoms): 8 s on 8 vCPUs (AMD EPYC)."]}